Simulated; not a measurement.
{"material": "amorphous TiO₂ on monolayer MoSe₂", "family": "amorphous insulators on monolayer channels", "design": {"channel": "MoSe2", "host": "Ti", "guest": null, "share": 0.5, "nitrogen": 0}, "what": "one periodic stack of amorphous TiO₂ and monolayer MoSe₂, with two interfaces", "formula": "Mo12Ti41H8O86Se24", "method": "A stack is periodic, with one perfect trigonal prismatic sheet of 12 formula units between the two faces of a film of the insulator. The film was melted and quenched alone by the learned potential PET-MAD, with every mass set to 25 u, and four hydrogens on each face, which extra anions balance (two H₂O in an oxide). Restraints kept it within 21 Å, the anions apart, and each hydrogen on an anion near its face. That potential, with D3's dispersion, laid the sheet on the film and set the stack's height. Then r²SCAN+rVV10 relaxed its atoms for up to about eight steps at Γ, and r²SCAN at one other k-point lined up the sheet and the film's middle by the potentials at their atoms. The insulator's edges are medians over 6 cells of the glass alone, which PET-MAD quenched and r²SCAN relaxed. They are from PBE0 with 1/ε∞ of exact exchange, in one snapshot of PET-MAD's zero-point and 300 K vibrations. The sheet is cut from the 2H crystal, as r²SCAN+rVV10 relaxes that. Its edges are the free sheet's in HSE06, each moved as spin–orbit coupling moves r²SCAN's. The code is our DFT code, but for the crystal, the spin–orbit shifts and the glass's ε∞, which are VASP's.", "check_against_measurements": {"summary": "This method failed its check, against 20 barriers for holes by photoemission on MoS₂ and WS₂ of one or more layers. A change of insulator was 1.31 eV off (root mean square), where 0.5 was allowed and predicting no change gives 1.28. The values were 1.0 eV off, and the worst, one each of TiO₂ and ZnO, 2.5 eV. Three changes of channel on silica were 0.95 eV off, against 0.57. Six conduction edges by internal photoemission were from 0.4 eV too low to 1.4 eV too high. These figures are from before hydrogen was tethered to the anions in the melt. The channel's gap, which the barrier for electrons subtracts, is unchecked, as are the density, the permittivity and the bonds.", "properties": {}}, "caveats": ["The barriers rest on the dipoles of the film's faces, which the potential and the assumed amount of hydrogen set, and the standard errors leave that out. The potential feels no long-range field, and nothing keeps a film unpolarised. So a stack's barriers are for the film's middle, between faces whose own can differ by 2 eV. An insulator that is grown on a sheet may meet it quite differently, and its screening of the sheet's gap isn't included.", "A stack has a gap if r²SCAN gives it over 0.3 eV at its one k-point. The others are averaged in, and the mean is unsound if they are the majority.", "By our own rule, a cell is partly crystallised if its cations' strongest Bragg peak is over half a perfect crystal's. Glassy ones have 0.15 to 0.4 of it, and some lie between.", "The hybrid's gaps of these glasses can miss those of real films by about 2 eV either way. Silica's is 9.9 eV against a measured 8.9 (Afanas'ev and Stesmans, 2000).", "The quick quench leaves defects in some films, such as molecules of water, or silicon with under four anions."], "this_stack": {"electron_barrier_ev": 0.108, "hole_barrier_ev": 2.753, "r2scan_gap_at_one_k_point_ev": 1.366}, "mean_of_all_stacks": {"electron_barrier_ev": -0.024, "hole_barrier_ev": 2.886, "percent_with_a_gap": 100.0}, "partly_crystallised": false, "strongest_bragg_peak_of_the_cations": 0.319, "closest_pair_across_without_hydrogen": {"atoms": "Se–O", "angstrom": 2.91}, "hydrogens_on_no_anion": 0, "quench_ps": 14.7, "structure_from_learned_potential": {"lattice_angstrom": [[11.46, 0.0, 0.0], [-5.73, 9.924, 0.0], [0.0, 0.0, 22.811]], "sites_fractional": [["Mo", 0.141, 0.6606, 0.0717], ["Se", 0.8079, 0.3283, 0.9988], ["Se", 0.8069, 0.3266, 0.1444], ["Mo", 0.3089, 0.9948, 0.0708], ["Se", 0.9729, 0.6595, 0.0002], ["Se", 0.9749, 0.6609, 0.1448], ["Mo", 0.1412, 0.1633, 0.0709], ["Se", 0.8097, 0.828, 0.0001], ["Se", 0.8076, 0.8279, 0.1444], ["Mo", 0.3078, 0.4933, 0.0717], ["Se", 0.9737, 0.1622, 0.9985], ["Se", 0.9749, 0.1616, 0.1441], ["Mo", 0.4748, 0.8271, 0.0712], ["Se", 0.1414, 0.4936, 0.9998], ["Se", 0.1411, 0.4943, 0.1443], ["Mo", 0.4747, 0.3275, 0.0709], ["Se", 0.1403, 0.9948, 0.9992], ["Se", 0.1417, 0.9967, 0.1424], ["Mo", 0.6411, 0.6603, 0.0715], ["Se", 0.3082, 0.3281, 0.9983], ["Se", 0.3083, 0.3276, 0.1438], ["Mo", 0.8085, 0.9952, 0.0715], ["Se", 0.4734, 0.659, 0.9996], ["Se", 0.4745, 0.661, 0.1441], ["Mo", 0.6414, 0.1617, 0.0711], ["Se", 0.3081, 0.8267, 0.9987], ["Se", 0.3086, 0.8282, 0.1433], ["Mo", 0.807, 0.4932, 0.0722], ["Se", 0.475, 0.161, 0.998], ["Se", 0.4741, 0.1607, 0.1434], ["Mo", 0.9744, 0.827, 0.0721], ["Se", 0.6419, 0.4946, 0.9987], ["Se", 0.6397, 0.4938, 0.144], ["Mo", 0.9735, 0.3275, 0.0717], ["Se", 0.6416, 0.9942, 0.9987], ["Se", 0.6411, 0.9945, 0.1437], ["Ti", 0.6473, 0.5218, 0.3546], ["O", 0.7097, 0.463, 0.415], ["Ti", 0.8747, 0.6884, 0.7735], ["Ti", 0.9148, 0.0183, 0.6597], ["Ti", 0.7819, 0.8823, 0.8463], ["O", 0.9159, 0.1075, 0.7288], ["O", 0.3908, 0.7066, 0.8483], ["O", 0.7413, 0.4305, 0.5204], ["O", 0.9708, 0.605, 0.7722], ["O", 0.7598, 0.6749, 0.5594], ["O", 0.4805, 0.4915, 0.3774], ["O", 0.614, 0.3089, 0.7145], ["Ti", 0.361, 0.7398, 0.4967], ["O", 0.7706, 0.9171, 0.3684], ["O", 0.225, 0.4012, 0.6719], ["O", 0.234, 0.0812, 0.852], ["O", 0.9941, 0.3103, 0.8345], ["O", 0.3629, 0.8129, 0.5672], ["Ti", 0.8213, 0.2033, 0.6921], ["O", 0.9311, 0.1672, 0.3111], ["O", 0.2992, 0.0614, 0.3624], ["Ti", 0.4075, 0.2598, 0.5425], ["O", 0.2817, 0.8437, 0.7962], ["O", 0.1632, 0.6631, 0.4941], ["O", 0.6356, 0.0758, 0.5527], ["O", 0.8977, 0.9037, 0.4489], ["Ti", 0.9023, 0.8612, 0.368], ["O", 0.7683, 0.9143, 0.5298], ["O", 0.7903, 0.362, 0.8163], ["O", 0.3989, 0.3469, 0.7218], ["Ti", 0.2438, 0.9927, 0.4357], ["Ti", 0.5146, 0.6576, 0.8405], ["Ti", 0.5475, 0.1403, 0.605], ["O", 0.103, 0.1712, 0.3977], ["O", 0.6018, 0.1865, 0.4443], ["Ti", 0.5732, 0.7444, 0.7098], ["O", 0.7648, 0.067, 0.449], ["O", 0.4803, 0.8314, 0.7275], ["O", 0.943, 0.9007, 0.604], ["O", 0.9528, 0.4984, 0.4492], ["O", 0.208, 0.204, 0.2805], ["O", 0.8759, 0.2986, 0.5106], ["O", 0.4579, 0.4869, 0.8678], ["O", 0.8996, 0.6865, 0.4772], ["O", 0.3951, 0.4064, 0.5992], ["Ti", 0.3203, 0.7184, 0.7751], ["O", 0.6453, 0.7791, 0.8937], ["Ti", 0.3831, 0.8202, 0.6481], ["O", 0.6859, 0.1329, 0.7437], ["O", 0.3042, 0.1687, 0.4665], ["Ti", 0.0755, 0.9247, 0.8506], ["O", 0.1063, 0.9306, 0.523], ["Ti", 0.706, 0.5557, 0.4912], ["O", 0.0004, 0.154, 0.5133], ["O", 0.1884, 0.2612, 0.787], ["O", 0.2629, 0.3914, 0.4675], ["Ti", 0.4387, 0.5288, 0.4501], ["O", 0.6896, 0.547, 0.7738], ["O", 0.2671, 0.9666, 0.2489], ["O", 0.1227, 0.8108, 0.8906], ["O", 0.4299, 0.5891, 0.7597], ["O", 0.5972, 0.6085, 0.671], ["Ti", 0.768, 0.4217, 0.6022], ["Ti", 0.2859, 0.2667, 0.6525], ["O", 0.3447, 0.1536, 0.6262], ["O", 0.7907, 0.0414, 0.8313], ["O", 0.9825, 0.0229, 0.86], ["O", 0.1809, 0.436, 0.3297], ["Ti", 0.7894, 0.1011, 0.3627], ["Ti", 0.7792, 0.3397, 0.4434], ["O", 0.4226, 0.6757, 0.6437], ["Ti", 0.971, 0.4477, 0.7936], ["O", 0.2395, 0.7459, 0.6963], ["Ti", 0.328, 0.5235, 0.5966], ["O", 0.3551, 0.6355, 0.4201], ["Ti", 0.1649, 0.2157, 0.4746], ["O", 0.3428, 0.9159, 0.4548], ["O", 0.4688, 0.0038, 0.6565], ["O", 0.6357, 0.6769, 0.4543], ["O", 0.7594, 0.5358, 0.6559], ["O", 0.4957, 0.2518, 0.8223], ["O", 0.3726, 0.734, 0.2985], ["O", 0.8664, 0.1206, 0.6199], ["O", 0.953, 0.5177, 0.586], ["O", 0.5705, 0.3172, 0.5946], ["O", 0.875, 0.774, 0.8433], ["O", 0.1696, 0.8985, 0.649], ["Ti", 0.11, 0.253, 0.3283], ["O", 0.4357, 0.1023, 0.5372], ["Ti", 0.2014, 0.0453, 0.2986], ["O", 0.5094, 0.4305, 0.4972], ["Ti", 0.3289, 0.1972, 0.7931], ["Ti", 0.9165, 0.8384, 0.5192], ["Ti", 0.2598, 0.6119, 0.3523], ["O", 0.7919, 0.6906, 0.3442], ["O", 0.4129, 0.6199, 0.5267], ["O", 0.664, 0.7777, 0.784], ["Ti", 0.5281, 0.0382, 0.4856], ["O", 0.8815, 0.7704, 0.7041], ["Ti", 0.0582, 0.6805, 0.4367], ["O", 0.0421, 0.5537, 0.8731], ["Ti", 0.8347, 0.1148, 0.5281], ["Ti", 0.2615, 0.4287, 0.7491], ["O", 0.2201, 0.1961, 0.5577], ["Ti", 0.5995, 0.4588, 0.7109], ["Ti", 0.9701, 0.1554, 0.8112], ["O", 0.1604, 0.4665, 0.5666], ["O", 0.8222, 0.2757, 0.3818], ["O", 0.6255, 0.4232, 0.2898], ["O", 0.0702, 0.8765, 0.7733], ["Ti", 0.6368, 0.2455, 0.7825], ["O", 0.0187, 0.9418, 0.309], ["Ti", 0.2129, 0.895, 0.7296], ["O", 0.1083, 0.1107, 0.6594], ["O", 0.5332, 0.8688, 0.4686], ["O", 0.9369, 0.3624, 0.7204], ["O", 0.0806, 0.8523, 0.4084], ["Ti", 0.0272, 0.4778, 0.5276], ["O", 0.1803, 0.5287, 0.7724], ["O", 0.7404, 0.2584, 0.6317], ["O", 0.7285, 0.8586, 0.6654], ["Ti", 0.7043, 0.8712, 0.4553], ["O", 0.3144, 0.0755, 0.74], ["O", 0.6241, 0.0361, 0.3286], ["O", 0.1348, 0.6593, 0.3702], ["Ti", 0.7729, 0.7155, 0.6401], ["Ti", 0.1499, 0.0064, 0.6005], ["H", 0.2991, 0.9101, 0.2655], ["H", 0.6875, 0.4388, 0.2583], ["H", 0.5826, 0.0913, 0.3317], ["H", 0.4557, 0.8165, 0.307], ["H", 0.5128, 0.4451, 0.8636], ["H", 0.2111, 0.8367, 0.8742], ["H", 0.0824, 0.5256, 0.9031], ["H", 0.0656, 0.6488, 0.8803]]}, "structure_after_r2scan": {"lattice_angstrom": [[11.46, 0.0, 0.0], [-5.73, 9.924, 0.0], [0.0, 0.0, 22.811]], "sites_fractional": [["Mo", 0.1364, 0.6623, 0.0721], ["Se", 0.803, 0.3291, 0.9991], ["Se", 0.8021, 0.3281, 0.1453], ["Mo", 0.3033, 0.996, 0.0715], ["Se", 0.9685, 0.6616, 0.0001], ["Se", 0.9706, 0.6621, 0.1458], ["Mo", 0.1361, 0.1643, 0.0717], ["Se", 0.8064, 0.8305, 0.0005], ["Se", 0.8032, 0.8293, 0.1455], ["Mo", 0.3043, 0.4956, 0.0722], ["Se", 0.9691, 0.1634, 0.9989], ["Se", 0.9703, 0.1631, 0.1454], ["Mo", 0.4712, 0.8286, 0.0715], ["Se", 0.1368, 0.4948, 0.0001], ["Se", 0.1371, 0.4957, 0.1451], ["Mo", 0.4695, 0.3282, 0.0715], ["Se", 0.1349, 0.9964, 0.9994], ["Se", 0.1368, 0.9986, 0.144], ["Mo", 0.6369, 0.6629, 0.072], ["Se", 0.3033, 0.3293, 0.9986], ["Se", 0.304, 0.3294, 0.1448], ["Mo", 0.8041, 0.9967, 0.0724], ["Se", 0.4695, 0.6611, 0.9993], ["Se", 0.4706, 0.6626, 0.1451], ["Mo", 0.6362, 0.162, 0.0719], ["Se", 0.3042, 0.8286, 0.9992], ["Se", 0.3049, 0.829, 0.1435], ["Mo", 0.8034, 0.4953, 0.0725], ["Se", 0.47, 0.1619, 0.9985], ["Se", 0.4691, 0.1618, 0.1446], ["Mo", 0.9703, 0.8289, 0.073], ["Se", 0.6373, 0.4961, 0.999], ["Se", 0.6357, 0.4952, 0.1445], ["Mo", 0.9689, 0.3286, 0.0724], ["Se", 0.6377, 0.996, 0.9988], ["Se", 0.6364, 0.9955, 0.145], ["Ti", 0.6446, 0.5056, 0.3538], ["O", 0.707, 0.4541, 0.4169], ["Ti", 0.8894, 0.7008, 0.7701], ["Ti", 0.9164, 0.0157, 0.6608], ["Ti", 0.7876, 0.8871, 0.844], ["O", 0.9185, 0.1063, 0.7299], ["O", 0.401, 0.7291, 0.8456], ["O", 0.7401, 0.4278, 0.5227], ["O", 0.978, 0.6102, 0.7698], ["O", 0.7611, 0.6736, 0.5591], ["O", 0.4821, 0.4819, 0.3789], ["O", 0.625, 0.3175, 0.7162], ["Ti", 0.3616, 0.7293, 0.4984], ["O", 0.7654, 0.9084, 0.3682], ["O", 0.2292, 0.3964, 0.6768], ["O", 0.2412, 0.0887, 0.8521], ["O", 0.0021, 0.3194, 0.8349], ["O", 0.3699, 0.818, 0.5656], ["Ti", 0.8293, 0.2063, 0.6915], ["O", 0.9299, 0.1603, 0.3103], ["O", 0.2953, 0.054, 0.3572], ["Ti", 0.4039, 0.2571, 0.5439], ["O", 0.3079, 0.8789, 0.7886], ["O", 0.1654, 0.6547, 0.4953], ["O", 0.6325, 0.0692, 0.5544], ["O", 0.8955, 0.8993, 0.4472], ["Ti", 0.8975, 0.8491, 0.367], ["O", 0.7689, 0.9119, 0.5289], ["O", 0.7983, 0.3687, 0.8168], ["O", 0.416, 0.3674, 0.7304], ["Ti", 0.2421, 0.9916, 0.4314], ["Ti", 0.5171, 0.6693, 0.8396], ["Ti", 0.5488, 0.1383, 0.6059], ["O", 0.1034, 0.1598, 0.3943], ["O", 0.6027, 0.1795, 0.4468], ["Ti", 0.5725, 0.7456, 0.7074], ["O", 0.7637, 0.0608, 0.4486], ["O", 0.4841, 0.8399, 0.7228], ["O", 0.9438, 0.9048, 0.6016], ["O", 0.9515, 0.4957, 0.4519], ["O", 0.2022, 0.1928, 0.2766], ["O", 0.8719, 0.2928, 0.5112], ["O", 0.4482, 0.4876, 0.8592], ["O", 0.8966, 0.6821, 0.4759], ["O", 0.385, 0.3881, 0.6048], ["Ti", 0.3278, 0.7369, 0.7728], ["O", 0.6522, 0.7801, 0.8917], ["Ti", 0.3814, 0.8203, 0.6469], ["O", 0.692, 0.1336, 0.7416], ["O", 0.3073, 0.1657, 0.4626], ["Ti", 0.0841, 0.9308, 0.8478], ["O", 0.103, 0.9254, 0.5206], ["Ti", 0.706, 0.5514, 0.4908], ["O", 0.999, 0.1523, 0.5099], ["O", 0.1941, 0.2715, 0.7885], ["O", 0.2611, 0.3857, 0.4654], ["Ti", 0.4392, 0.5232, 0.4503], ["O", 0.7048, 0.5615, 0.7744], ["O", 0.2524, 0.9438, 0.2472], ["O", 0.1257, 0.8149, 0.8891], ["O", 0.4334, 0.6031, 0.7596], ["O", 0.5985, 0.6092, 0.6706], ["Ti", 0.7674, 0.4205, 0.6041], ["Ti", 0.2918, 0.2552, 0.6686], ["O", 0.339, 0.1538, 0.6235], ["O", 0.7948, 0.0484, 0.834], ["O", 0.9893, 0.028, 0.8552], ["O", 0.1842, 0.4274, 0.3307], ["Ti", 0.7888, 0.0954, 0.3615], ["Ti", 0.7799, 0.3327, 0.4448], ["O", 0.415, 0.6691, 0.6443], ["Ti", 0.9781, 0.4544, 0.7935], ["O", 0.2391, 0.7528, 0.6947], ["Ti", 0.3212, 0.508, 0.6008], ["O", 0.3583, 0.6303, 0.4202], ["Ti", 0.1642, 0.2103, 0.4712], ["O", 0.3391, 0.9163, 0.454], ["O", 0.453, 0.0055, 0.6586], ["O", 0.6329, 0.6729, 0.4563], ["O", 0.7658, 0.5425, 0.6567], ["O", 0.5017, 0.2406, 0.8219], ["O", 0.3698, 0.7255, 0.2983], ["O", 0.869, 0.1185, 0.6201], ["O", 0.953, 0.5138, 0.5866], ["O", 0.5699, 0.3134, 0.5978], ["O", 0.8862, 0.7837, 0.8397], ["O", 0.1707, 0.9054, 0.647], ["Ti", 0.1096, 0.2438, 0.3256], ["O", 0.4361, 0.1023, 0.539], ["Ti", 0.1936, 0.0323, 0.2945], ["O", 0.5078, 0.4277, 0.5001], ["Ti", 0.3397, 0.2167, 0.7987], ["Ti", 0.9151, 0.8356, 0.5175], ["Ti", 0.2611, 0.6035, 0.3526], ["O", 0.7851, 0.6768, 0.3446], ["O", 0.4074, 0.6092, 0.5294], ["O", 0.6673, 0.7877, 0.7822], ["Ti", 0.5215, 0.0309, 0.4875], ["O", 0.8871, 0.7853, 0.7019], ["Ti", 0.0614, 0.6772, 0.4375], ["O", 0.0496, 0.5606, 0.872], ["Ti", 0.8336, 0.107, 0.5282], ["Ti", 0.2659, 0.4399, 0.7529], ["O", 0.2144, 0.1829, 0.5508], ["Ti", 0.611, 0.4683, 0.7138], ["Ti", 0.9721, 0.1612, 0.8118], ["O", 0.1561, 0.4536, 0.5688], ["O", 0.8243, 0.2696, 0.3833], ["O", 0.6217, 0.3975, 0.2927], ["O", 0.084, 0.8843, 0.77], ["Ti", 0.6471, 0.2478, 0.7829], ["O", 0.0108, 0.9312, 0.3079], ["Ti", 0.2316, 0.9224, 0.724], ["O", 0.1087, 0.1138, 0.6585], ["O", 0.5306, 0.8634, 0.4689], ["O", 0.9458, 0.3655, 0.7201], ["O", 0.0771, 0.844, 0.4067], ["Ti", 0.0254, 0.4705, 0.5289], ["O", 0.1872, 0.5432, 0.7725], ["O", 0.7436, 0.2573, 0.6318], ["O", 0.7256, 0.8586, 0.6623], ["Ti", 0.7027, 0.8682, 0.4531], ["O", 0.2997, 0.1112, 0.7331], ["O", 0.6252, 0.0338, 0.3263], ["O", 0.1362, 0.65, 0.3725], ["Ti", 0.7734, 0.7175, 0.6386], ["Ti", 0.1473, 0.0113, 0.5964], ["H", 0.2916, 0.894, 0.2643], ["H", 0.6696, 0.4125, 0.2561], ["H", 0.5882, 0.0932, 0.3245], ["H", 0.4534, 0.8089, 0.3049], ["H", 0.4995, 0.465, 0.8859], ["H", 0.2227, 0.853, 0.8907], ["H", 0.0878, 0.5305, 0.9023], ["H", 0.0736, 0.656, 0.8793]]}, "definitions": "The barrier for holes is the channel's valence edge less the insulator's, and that for electrons is the insulator's conduction edge less the channel's. By our own rule, the glass's valence edge passes over one filled level for every 20 anions, which in oxides usually puts it 0.2 to 0.7 eV under the highest, and with nitrogen can put it further. Its conduction edge passes over up to as many empty levels that are spread over fewer than ten atoms.", "run_times": ["r²SCAN and HSE06 on the channel in our DFT code, 2 runs (3 to 12 atoms): 10 to 58 s each on 16 vCPUs (AMD EPYC).", "melt, quench and vibrations of the glass with PET-MAD, 6 runs (105 atoms): 1,273 to 3,228 s each on 4 vCPUs (AMD EPYC, Intel Xeon).", "r²SCAN relaxation of the glass in our DFT code, 6 runs (105 atoms): 143 to 1,404 s each on 16 vCPUs (AMD EPYC, Intel Xeon).", "levels of the glass in our DFT code, once with HSE06 and twice with dielectric-dependent PBE0, 6 runs (105 atoms): 282 to 732 s each on 16 vCPUs (AMD EPYC).", "melt and quench of the film with PET-MAD, 16 runs (135 atoms): 877 to 2,241 s each on 4 vCPUs (AMD EPYC, Intel Xeon).", "relaxation of the sheet on the film with PET-MAD and D3, 16 runs (171 atoms): 319 to 635 s each on 4 vCPUs (AMD EPYC, Intel Xeon).", "r²SCAN+rVV10 relaxation of the stack in our DFT code, 16 runs (171 atoms): 70 to 280 s each on 16 vCPUs (AMD EPYC, Intel Xeon)."]}